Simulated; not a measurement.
{"formula": "C20H15N3O", "space_group": "P-1", "property": "band gap", "method": {"name": "HSE06, without phonons or spin–orbit coupling, but for the values that name the coupling", "program": "dft", "known_error": ""}, "notes": ["HSE06's band edges were sought on its k-mesh, at points where the ground state's bands lie at or near their edges, and where its own levels pointed to a narrower gap. So a place that symmetry doesn't fix is usually taken from those bands, and is only rough.", "Coordinates of k are in the reciprocal axes of the conventional cell."], "values": {"band_gap_eV": 3.74, "gap_type": "indirect, but nearly direct", "valence_top_at": "near k = (0.23, −0.4, 0.03)", "conduction_bottom_at": "zone-boundary point k = (0.5, 0, 0)", "least_direct_gap_eV": 3.76, "least_direct_gap_at": "zone-boundary point k = (0.5, 0, 0)", "band_gap_with_spin_orbit_eV": 3.74}, "structure": {"cell": {"a": 8.844, "b": 9.656, "c": 10.077, "alpha": 86.02, "beta": 69.8, "gamma": 68.4}, "sites": [["C", "2i", 0.0162, 0.0839, 0.2854], ["C", "2i", 0.063, 0.7131, 0.8682], ["C", "2i", 0.0742, 0.8481, 0.8113], ["C", "2i", 0.1107, 0.5322, 0.3347], ["C", "2i", 0.109, 0.2977, 0.2557], ["C", "2i", 0.143, 0.6511, 0.9684], ["C", "2i", 0.1666, 0.9182, 0.8515], ["C", "2i", 0.1905, 0.6161, 0.3707], ["C", "2i", 0.1999, 0.3796, 0.2965], ["C", "2i", 0.2317, 0.7222, 0.0085], ["C", "2i", 0.2443, 0.8551, 0.9495], ["C", "2i", 0.3134, 0.2612, 0.7821], ["C", "2i", 0.3613, 0.5497, 0.3658], ["C", "2i", 0.3658, 0.9726, 0.3338], ["C", "2i", 0.3718, 0.3138, 0.2907], ["C", "2i", 0.3879, 0.2266, 0.6364], ["C", "2i", 0.4011, 0.178, 0.8691], ["C", "2i", 0.4411, 0.9396, 0.1876], ["C", "2i", 0.4521, 0.3991, 0.3238], ["C", "2i", 0.4521, 0.8873, 0.4221], ["H", "2i", 0.0216, 0.4163, 0.6632], ["H", "2i", 0.1219, 0.7346, 0.398], ["H", "2i", 0.1314, 0.5487, 0.014], ["H", "2i", 0.172, 0.0226, 0.8071], ["H", "2i", 0.134, 0.0737, 0.4905], ["H", "2i", 0.1901, 0.3523, 0.8265], ["H", "2i", 0.2927, 0.6749, 0.0864], ["H", "2i", 0.3158, 0.9085, 0.9811], ["H", "2i", 0.3223, 0.29, 0.5662], ["H", "2i", 0.3466, 0.2057, 0.9825], ["H", "2i", 0.3757, 1.0055, 0.1184], ["H", "2i", 0.4241, 0.6159, 0.392], ["H", "2i", 0.3946, 0.9128, 0.5358], ["H", "2i", 0.4446, 0.1969, 0.2578], ["H", "2i", 0.4138, 0.6529, 0.6828], ["O", "2i", 0.0148, 0.9685, 0.3442], ["N", "2i", 0.0241, 0.3595, 0.1712], ["N", "2i", 0.1145, 0.1596, 0.3086], ["N", "2i", 0.2114, 0.0954, 0.396]], "relaxed_in": "r²SCAN+rVV10", "starting_structure": "a measured one from the Crystallography Open Database"}, "ground_state": {"method": "r²SCAN+rVV10", "program": "dft", "energy_above_hull_meV_per_atom": 212, "band_gap_eV": 2.97, "magnetic_order": "none"}, "notes_on_the_results": {"notes": ["At their nearest, the two edges' k-points lie 0.29 Å⁻¹ apart.", "Spin–orbit coupling doesn't change the gap in r²SCAN on this structure, and so is taken not to change HSE06's.", "The remaining notes are on the crystal's structure and ground state.", "Its volume ends 7% smaller than in the measured structure from which it began. The calculation leaves out thermal and zero-point expansion."]}, "run_times": {"this_property": ["HSE06 single point with band energies (78 atoms, 12 k-points, bands at 7 k-points): 43 s on 32 vCPUs (Intel Xeon).", "r²SCAN single point, 2 runs (78 atoms): 13 s (18 k-points) and 46 s (60 k-points) on 16 vCPUs (Intel Xeon).", "r²SCAN single point with band energies, 3 runs (78 atoms, 18 k-points): from 25 s (bands at 52 k-points) to 35 s (bands at 70 k-points) on 16 vCPUs (Intel Xeon), summing to 89 s.", "r²SCAN+SOC single point with band energies (78 atoms, 18 k-points, with a search for the band edges over many further k-points): 2.1 min on 16 vCPUs (Intel Xeon).", "Together these used 97 vCPU-minutes.", "Of these, the runs added for a study of the band edges with spin–orbit coupling (methods run: r²SCAN, r²SCAN+SOC) used 74 vCPU-minutes.", "A calculation may also rest on runs that weren't added for it."]}}